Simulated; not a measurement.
{"formula": "La2Au4InGe3", "space_group": "P-4m2", "property": "Mössbauer parameters", "of": {"nucleus": "197Au"}, "method": {"name": "r²SCAN", "program": "dft", "known_error": "Those of linear gold(I) were 11 to 38% too small, and those of square-planar gold(III) up to 1.9 mm/s off, most of all where the measured one is near zero."}, "notes": ["Spin–orbit coupling is left out, which can move the gradients at and beside Au and In. In our tests it moved some heavy elements' by next to nothing, and Bi's in Bi₂Se₃ by over half.", "Where the asymmetry is near 1, the signs and Vzz's axis say little.", "The line was fitted to shifts from −1.47 to +2.45 mm/s, so one outside that range may be further off."], "values": {"sites": {"Au1": {"isomer_shift_mm_per_s": null, "quadrupole_splitting_mm_per_s": -1.4, "Vzz_1e21_V_per_m2": -13.2, "asymmetry": 0, "Vzz_axis": "along c"}, "Au2": {"isomer_shift_mm_per_s": null, "quadrupole_splitting_mm_per_s": -1.25, "Vzz_1e21_V_per_m2": -11.7, "asymmetry": 0, "Vzz_axis": "along c"}, "Au3": {"isomer_shift_mm_per_s": null, "quadrupole_splitting_mm_per_s": -0.95, "Vzz_1e21_V_per_m2": -7.91, "asymmetry": 0.92, "Vzz_axis": "along c (towards a neighbouring Ge)"}}}, "structure": {"cell": {"a": 4.423, "c": 11.109}, "sites": [["La", "2g", 0, 0.5, 0.2323], ["Au", "1a", 0, 0, 0], ["Au", "1b", 0.5, 0.5, 0], ["Au", "2g", 0, 0.5, 0.6455], ["In", "1c", 0.5, 0.5, 0.5], ["Ge", "1d", 0, 0, 0.5], ["Ge", "2g", 0, 0.5, 0.8704]], "relaxed_in": "r²SCAN", "starting_structure": "a calculated one from the Alexandria database"}, "ground_state": {"method": "r²SCAN", "program": "dft", "energy_above_hull_meV_per_atom": 13, "magnetic_order": "none"}, "notes_on_the_results": {"notes": ["The parameters are for atoms at rest. Velocities are for the γ ray of 77.3 keV. The splitting has the sign of eQVzz, for the ground level's tabulated quadrupole moment Q of +547 mb (Stone, IAEA, INDC(NDS)-0833, 2021). A site's number counts its element's sites in the structure's order.", "At Au1 the isomer shift comes out as +2.13 mm/s.", "At Au2 the isomer shift comes out as +2.13 mm/s.", "At Au3 the isomer shift comes out as +3.70 mm/s.", "By Löwdin's projections in the DFT code, Au1's d orbitals hold 9.59 electrons, and dxy + dx²−y² − (dxz + dyz)/2 − dz² is +0.04, with z along the axis of Vzz; Au2's d orbitals hold 9.59 electrons, and dxy + dx²−y² − (dxz + dyz)/2 − dz² is +0.04, with z along the axis of Vzz; Au3's d orbitals hold 9.56 electrons, and dxy + dx²−y² − (dxz + dyz)/2 − dz² is +0.02, with z along the axis of Vzz. These counts move charge from anions to cations, so they compare only between sites with like neighbours, and to about 0.03 electron. A positive imbalance makes Vzz more positive, but uneven p orbitals, which aren't counted, often outweigh it.", "The isomer shift is against a source in Pt, from the density at the nucleus by a straight line that is fitted to the measured shifts of 12 sites. It misses those by nearly a fifth of their range, so the shift isn't given as a value."]}, "run_times": {"this_property": ["r²SCAN single point with electric field gradients (10 atoms, 1,960 k-points): 4.4 min on 4 vCPUs (Intel Xeon).", "r²SCAN single point with electric field gradients on a coarser k-mesh as a check (10 atoms, 800 k-points): 60 s on 4 vCPUs (Intel Xeon).", "r²SCAN single point (10 atoms, 384 k-points): 44 s on 4 vCPUs (AMD EPYC).", "Together these used 25 vCPU-minutes."]}}